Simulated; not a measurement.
{"formula": "EuAl3(BO3)4", "space_group": "C2", "property": "magnetic ordering temperature, exchange couplings and magnons", "method": {"name": "r²SCAN+U (U = 5.4 eV on Eu) linear response, with a classical Monte Carlo", "program": "The DFT code and UppASD 6.0.2", "known_error": "Our tests had too few crystals with such spins to give its error."}, "notes": ["These values belong to the calculated collinear order, which may well not be the real one, and another order would have others.", "The spins are turned slightly, with all the electrons free to relax, and the energy is mapped on E = −Σ J e·e over pairs of unit vectors, so a positive J favours parallel spins.", "The response is on a k-mesh of 96 points, with 212 empty bands and a smearing of 0.05 eV.", "The Curie–Weiss temperature is much rougher than an ordering temperature, and can have the wrong sign where couplings compete.", "With the same couplings, quantum spins S would have mean-field and Curie–Weiss temperatures (S + 1)/S times as large as these classical ones.", "The model leaves out the spins' dipolar energy, which matters where they order at a few kelvin.", "With a U the couplings and magnons may still be too strong. Classical spins order too low, which can hide that in the temperature.", "The remaining notes are on the crystal's structure and ground state.", "r²SCAN puts Eu's filled 4f levels too high, which narrows the gap of a compound of divalent Eu or closes it, and its volume can be 5% too small. It also binds trivalent Eu too weakly, by about 0.6 eV for each Eu atom beyond its usual error, in our test against measurement.", "Beside the open 4f shell of trivalent Ce, Eu or Yb, the gap in r²SCAN usually opens at the 4f levels, and was 4 to 8 times too narrow in our tests on five oxides.", "r²SCAN can choose the wrong magnetic order, or give one to a crystal that really has none."], "caution": "Some of these results are doubtful; see the notes after them.", "structure": {"cell": {"a": 7.308, "b": 9.226, "c": 5.925, "beta": 114.28}, "sites": [["Eu", "2a", 0, 0, 0], ["Al", "2a", 0, 0.5759, 0], ["Al", "4c", 0.2191, 0.2378, 0.5493], ["B", "2b", 0, 0.519, 0.5], ["B", "2b", 0, 0.9587, 0.5], ["B", "4c", 0.2175, 0.2945, 0.0569], ["O", "2b", 0, 0.1084, 0.5], ["O", "2b", 0, 0.3689, 0.5], ["O", "4c", 0.074, 0.5931, 0.3518], ["O", "4c", 0.1031, 0.8898, 0.3863], ["O", "4c", 0.1703, 0.2135, 0.2174], ["O", "4c", 0.1985, 0.442, 0.0362], ["O", "4c", 0.2, 0.728, 0.0897]], "relaxed_in": "r²SCAN", "starting_structure": "a calculated one from the Materials Project"}, "values": {"curie_temperature_K": null}, "ground_state": {"method": "r²SCAN", "program": "dft", "energy_above_hull_meV_per_atom": 0, "magnetic_order": "ferromagnetic", "kind_of_order_is_decided_in_this_method": false}, "notes_on_the_results": {"notes": ["None of the figures below is given as a value, since its Eu has the moment of the trivalent ion, whose real orbital moment cancels its spin, so that the real crystal may lack the model's spins on Eu.", "In this calculation it is an insulator. Its spins are Eu 6.00 μB, with what they induce around them.", "The chief couplings in meV, each with the first atom's number of such neighbours: Eu–Eu +0.01 (4 at 5.88 Å), −0.01 (2 at 7.31 Å).", "All of one atom's couplings add up to: Eu +0.02 meV. The model fades them out between 7 and 14 Å, and each sum is of the faded ones, though the chief couplings are given whole. Couplings that aren't listed change these sums markedly.", "Cooled in UppASD, the model ends in a spiral with a period of about 12 Å, 0.02 meV per spin below this order. That gain is 71.5% of the cooled state's energy. In that state the Eu–Eu pairs at 7.21 Å that are parallel in this order have a mean cosine of −0.89, and the Eu–Eu pairs at 7.31 Å that are parallel in this order have a mean cosine of −0.58.", "In a classical Monte Carlo (UppASD) the cooled state orders at 0.13 K, against 0.21 K in mean field. That state isn't the collinear order that was calculated. Couplings from small turns may not hold so far from the calculated order, so they suggest only that turning some spins would lower it. The Curie–Weiss temperature is +0.06 K.", "In our tests this response put near neighbours' couplings up to about 4 meV too far in favour of the order that it started from. With couplings as weak as these, that can decide whether the order is stable, and raise its temperature and its magnons' energies and speeds.", "The remaining notes are on the crystal's structure and ground state.", "The crystal's relaxation began in space group R32 with 20 atoms in the primitive cell, and didn't keep that symmetry.", "Its Eu has a moment of about 6 μB, which marks it as trivalent, or nearly so. The real trivalent ion has no moment in its ground state, since its orbital moment, which is left out here, cancels its spin. r²SCAN also puts its one empty majority-spin 4f level at or just above the Fermi level, which closes any real gap or makes it far too narrow.", "The magnetic order is undecided, since the lowest states are too close to rank with confidence."]}, "run_times": {"this_property": ["r²SCAN+U single point (20 atoms, 84 k-points, spin-polarised, light settings): 11 s on 16 vCPUs (AMD EPYC).", "r²SCAN+U single point with exchange couplings (20 atoms, 96 k-points, spin-polarised): 3.2 min on 16 vCPUs (AMD EPYC).", "UppASD, classical Heisenberg Monte Carlo temperature scan with the model's ground state (1 spin and 28 couplings per cell, supercells of some thousands of spins): 41 s on 16 vCPUs (AMD EPYC).", "Together these used 66 vCPU-minutes."]}}